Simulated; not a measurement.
{"formula": "Na2In2S3", "space_group": "C2/m", "property": "point defect", "of": {"defect": "S vacancy", "site": ["S", "4i", 0.2625, 0, 0.7792]}, "method": {"name": "r²SCAN supercell at one k-point, searched from several starting structures in PBEsol, corrected for its size, and set against HSE06's band edges", "program": "VASP 6.6.1, with our DFT code for the band edges and the permittivity, and pydefect 0.10.1 for the correction", "known_error": "Seven anion vacancies' levels were 0.6 eV from measured ones on average; formation energies were 0.5 eV off for Schottky and Frenkel pairs, nearly all in halides, and a like calculation of neutral oxygen vacancies was 0.8 eV off."}, "notes": ["Charges from +2 to −2 were calculated, in a supercell of 56 atoms whose images lie 11.8 Å apart. There, at one mean-value k-point, away from Γ, VASP relaxed 16 defect structures with PBEsol, and then, with r²SCAN, the best at each charge that the defect held. A relaxation stops, often at its first step in the second functional, once it is predicted to gain under 4 meV more in the first or 8 meV in the second, and that gain is counted. One that runs out of steps may have up to 50 meV left. The size correction (after Kumagai and Oba) uses a static permittivity taken as 14 to 37 by axis. In our DFT code's perturbation theory with r²SCAN a polar vibration is imaginary, at 55i cm⁻¹, so the crystal has no static permittivity of its own, and that vibration is taken as real and very soft. Of two sites it is on the one that is lowest at a charge of 0, by 0.15 eV in PBEsol. Its other charges were started only there, and on another site its levels may differ.", "Only the nearest neighbours are listed, so longer bonds may be left out.", "The remaining notes are on the crystal's structure and ground state.", "The gap in r²SCAN is typically 20 to 30% too narrow, by our tests."], "caution": "Some of these results are doubtful; see the notes after them.", "values": {"stable_charges": null, "transition_levels": null, "formation_energy_with_fermi_level_at_valence_band_top_eV": null, "formation_energy_with_fermi_level_in_mid_gap_eV": null}, "structure": {"cell": {"a": 6.873, "b": 11.878, "c": 8.761, "beta": 104.66}, "sites": [["Na", "2a", 0, 0, 0], ["Na", "2d", 0, 0.5, 0.5], ["Na", "4g", 0, 0.3397, 0], ["In", "8j", 0.0545, 0.1683, 0.6618], ["S", "4i", 0.2625, 0, 0.7792], ["S", "8j", 0.2357, 0.1669, 0.212]], "relaxed_in": "r²SCAN", "starting_structure": "a guess, made by putting other elements into another crystal's structure, and relaxing or resizing it with learned potentials"}, "ground_state": {"method": "r²SCAN", "program": "our DFT code", "energy_above_hull_meV_per_atom": 0, "magnetic_order": "none"}, "notes_on_the_results": {"notes": ["By its imaginary polar vibration the perfect crystal would distort at 0 K, and these numbers are for the undistorted form.", "The band edges are HSE06's, by our DFT code, 2.3 eV apart. Aligned by the mean electrostatic potential, HSE06's valence-band top lies 0.28 eV below r²SCAN's, and its conduction-band bottom 0.10 eV above r²SCAN's, whose gap is 1.93 eV with the supercell's settings. Unless it is said below, a deep level stays put while those edges move, so its depth changes by that edge's shift.", "The defect's levels aren't settled, since the perfect crystal itself gains by the distortion that the defect sets off.", "What follows is what came out all the same, and none of it is settled. Started from the distortion around one of the defect's states, the perfect supercell falls by 0.13 eV in PBEsol, and each state's energy may hold a gain of that kind. As the Fermi level rises through the gap, the defect's charge goes from +2 to 0, then −1, then −2. (+2/0) lies 0.51 eV above the valence-band top and 1.80 eV below the conduction-band bottom. It takes more than one electron at once, but there the charge +1 lies 0.03 eV higher, so near that a negative U isn't shown. (0/−1) lies 2.13 eV above the valence-band top and 0.17 eV below the conduction-band bottom. (−1/−2) lies 2.15 eV above the valence-band top and 0.16 eV below the conduction-band bottom.", "At a charge of 0, one Na atom nearby moves 1.1 Å away from the site, and then has 3 S at 2.74 to 2.77 Å, while 2 other Na atoms move 0.8 Å. At a charge of −1, with one unpaired electron and 66% of the atoms' spin on two In and two S, one Na atom nearby moves 1.1 Å away from the site, and then has 3 S at 2.74 to 2.78 Å, while 2 other Na atoms move 0.7 to 0.9 Å. At a charge of +2, one Na atom nearby moves 1.0 Å away from the site, and then has 3 S at 2.74 to 2.82 Å, while one other Na atom moves 1.0 Å. At a charge of −2, one Na atom nearby moves 1.0 Å away from the site, and then has 3 S at 2.77 to 2.85 Å, while 2 other Na atoms move 0.5 to 0.9 Å.", "Formation energy, not settled: 0.52 eV with the Fermi level in mid-gap (−0.50 eV at the valence-band top and 0.18 eV at the conduction-band bottom), under the conditions of growth that favour the defect most, with a chemical potential, counted from the element at 0 K, of −1.68 eV for S, in equilibrium with elemental In and solid Na₅InS₄ from the Materials Project. Under the conditions that favour it least, it costs 0.10 eV more. Where the energy is below zero, the defect would form until it had moved the Fermi level.", "At a charge of +2 the defect can capture an electron from the conduction-band bottom, which frees 1.76 eV. Its luminescence isn't settled, since its levels aren't, so these numbers are only for information. The atoms then move, by 14.0 amu^½ Å in mass-weighted distance, and give 1.13 eV to phonons, so the emission peaks at 0.63 eV. Of that relaxation, 0.31 eV is the correction for the cell's size, mostly for the ions' polarisation beyond it. The motion and its forces are only those within the cell. By the forces that set off that motion, the phonons' mean energy is 14 meV, and so the Huang–Rhys factor is 81. That makes the band 0.30 eV wide at half its height in the cold, and 0.58 eV at 300 K. The two states' parabolas cross 0.09 eV up, which is the classical barrier to capture without light. Any error in HSE06's gap passes into these energies. This capture is at the level (+2/+1), 0.54 eV above the valence-band top and 1.76 eV below the conduction-band bottom. That isn't among the levels above, since the state at a charge of +1 misses being stable by 0.03 eV where it comes nearest. In that state, with one unpaired electron and 66% of the atoms' spin on four In and two S, one Na atom nearby moves 1.0 Å away from the site, and then has 3 S at 2.74 to 2.79 Å, while 2 other Na atoms move 0.7 to 0.9 Å.", "That near the conduction-band bottom, and at so high a charge, (−1/−2) may not lie in the gap at all, given the error of the correction for the cell's size."]}, "run_times": {"this_property": ["Our DFT code, r²SCAN single point (14 atoms, 30 k-points): 11 s on 4 vCPUs (Intel Xeon).", "Our DFT code, r²SCAN single point (14 atoms, 135 k-points): 5 s on 16 vCPUs (AMD EPYC).", "Our DFT code, HSE06 single point with band energies (14 atoms, 30 k-points, bands at 1 k-point): 97 s on 16 vCPUs (Intel Xeon).", "Our DFT code, r²SCAN single point with band energies (14 atoms, 63 k-points, bands at 4 k-points): 17 s on 4 vCPUs (Intel Xeon).", "Our DFT code, r²SCAN DFPT Γ-point phonons, permittivity and Born charges with their ground state (14 atoms, 45 k-points, further k-points of its own for the field's response): 39 s on 16 vCPUs (AMD EPYC).", "pydefect, finite-size charge corrections, 18 runs: 2 to 3 s each on 4 vCPUs (AMD EPYC), summing to 39 s.", "Its runs, timed or not, include those on the perfect crystal, and any on an element, but not those behind its hull of competing phases."]}}